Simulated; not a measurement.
{"formula": "Ag3Cl2F", "space_group": "Cmc2_1", "property": "refractive index and optical absorption", "method": {"name": "r²SCAN by independent particles, moved to HSE06's gap, without excitons, local fields, phonons or spin–orbit coupling", "program": "dft", "known_error": "In our tests on 54 crystals with direct gaps over 1.2 eV, it missed the refractive index measured below the gap by 3% on average, while Abbe numbers were about a quarter too high, and absorption near the edge was often only half the measured."}, "notes": ["The onsets share the error of HSE06's gap. In our tests on 80 compounds of Cu or Ag, HSE06 missed the measured gap by 0.35 eV on average, and was usually too narrow.", "The remaining notes are on the crystal's structure and ground state.", "r²SCAN puts Cu's and Ag's filled d levels too high, so such a compound's gap is typically 1 to 2 eV too narrow, and can close."], "values": {"refractive_index_at_long_wavelengths": 2.01, "electronic_permittivity": 4.04, "refractive_index_at_589_nm": 2.08, "refractive_index_at_589_nm_by_polarisation": {"along a": 2.08, "along b": 2.07, "along c": 2.08}, "birefringence_at_long_wavelengths": 0.009, "birefringence_at_589_nm": 0.009, "abbe_number": null, "onset_of_direct_absorption_at_1_per_μm_eV": 2.91, "onset_above_band_gap_eV": 0.89, "onset_of_direct_absorption_at_10_per_μm_eV": 4.25, "direct_absorption_at_589_nm_per_μm": 0, "efficiency_of_an_ideal_solar_cell_0.5_μm_thick_by_direct_absorption_percent": 6.7}, "structure": {"cell": {"a": 11.573, "b": 6.787, "c": 5.996}, "sites": [["Ag", "4a", 0, 0.0504, 0], ["Ag", "8b", 0.15, 0.4779, 0.4113], ["Cl", "8b", 0.1627, 0.1719, 0.6905], ["F", "4a", 0, 0.3704, 0.1499]], "relaxed_in": "r²SCAN", "starting_structure": "a calculated one from the Alexandria database"}, "ground_state": {"method": "r²SCAN", "program": "dft", "energy_above_hull_meV_per_atom": 13, "magnetic_order": "none"}, "notes_on_the_results": {"notes": ["Every transition is moved up by 1.03 eV, which makes the least direct gap 2.24 eV, as in HSE06. The band gap in HSE06 is 2.02 eV, and without phonons nothing is absorbed between the two.", "The transition across r²SCAN's least direct gap, at Γ, is weak: its Kane energy 2|p|²/m is 0.06 eV, as a mean over polarisations (0.00 along a, 0.00 along b and 0.17 along c). That is summed over the 2 transitions within about 0.03 eV of the lowest. The first transition at that point whose mean Kane energy is 1 eV or more lies 2.79 eV higher.", "Direct absorption that is under 1 per μm, but can still matter in a thick piece, begins at the least direct gap of 2.24 eV.", "Some polarisation reaches 1 per μm at 2.74 eV, and at 3.27 eV all of them do, a spread of 0.53 eV. By axis, it is first reached at 2.74 eV along a, 2.93 eV along b and 3.27 eV along c.", "Up to 9 eV, the mean ε₂, smoothed by 0.1 eV, has a peak of 3.6 at 6.2 eV.", "The mean index rises by 0.0615 from 656 to 486 nm, for an Abbe number of 17.6, which doesn't count, since the crystal absorbs at or near those wavelengths.", "Sunlight (AM1.5G) offers 14.2 mA/cm² above the band gap of 2.02 eV, of which a film 500 nm thick on a mirror, with no reflection at its front, absorbs 4.3 by direct transitions. With only the radiative loss of a perfect absorber with that gap, a film's efficiency would be 6.7%."]}, "run_times": {"this_property": ["HSE06 single point with band energies (12 atoms, 64 k-points, bands at 1 k-point): 26 s on 16 vCPUs (Intel Xeon).", "r²SCAN single point with independent-particle optics (12 atoms, 72 k-points, 36-point k-mesh for the optics, 124 bands, k·p interpolation between the k-points): 72 s on 4 vCPUs (Intel Xeon).", "r²SCAN single point with independent-particle optics (12 atoms, 72 k-points, 1 k-point for the optics, 18 empty bands): 49 s on 4 vCPUs (Intel Xeon).", "Together these used 15 vCPU-minutes."]}}